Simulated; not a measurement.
{"formula": "C12H9FOS2", "space_group": "P2_1", "property": "orbital make-up of the electronic states", "method": {"name": "r²SCAN+rVV10, with Löwdin's projections of the states", "program": "our DFT code", "known_error": "In our tests on 61 crystals, our DFT code and VASP agreed within 0.05 eV on a centre and 1 point on a share nine times in ten, but another choice of orbitals often changes a share by 10 to 60% of itself, and typically moves a centre by 0.1 eV, or by 0.3 for an early metal's d and 0.7 for a metal's p."}, "notes": ["Our DFT code projects the states on free atoms' orbitals, made orthogonal by Löwdin's method, and our own script averages over energy, so counts and shares are approximate.", "A shell's centre is the mean energy of the middle 80% of its filled states, over all its element's atoms, and its marks are the means around their 10% and 90% points. Its count includes its share of the bonds, so a formally empty shell has one too.", "Energies are from the valence-band top, and states are counted down to −12 eV. A shell may have gaps between its marks, so its centre is a mean and needn't be a level. Weight in a distant band can pull a mark far out, and the centre too.", "The shares of the highest filled and the lowest empty state are means over any states that are degenerate with them. Those within 0.3 eV can differ, since a flatter band nearby can outweigh that state.", "The rest of the states lies in shells that aren't named, such as most elements' outer s, or in no orbital, as between the atoms.", "The remaining notes are on the crystal's structure and ground state.", "In a crystal of molecules, the gap in r²SCAN+rVV10 was typically 35 to 45% narrower than by G₀W₀ in our tests."], "caution": "Some of these results are doubtful; see the notes after them.", "values": {"filled_shells": {"C 2p": {"electrons_per_atom": 2.8, "centre_eV": -5.18, "lower_mark_eV": -9.5, "upper_mark_eV": -1.4}, "H 1s": {"electrons_per_atom": 0.7, "centre_eV": -6.11, "lower_mark_eV": -10.0, "upper_mark_eV": -3.5}, "O 2p": {"electrons_per_atom": 4.6, "centre_eV": -3.5, "lower_mark_eV": -7.0, "upper_mark_eV": -0.9}, "S 3p": {"electrons_per_atom": 3.7, "centre_eV": -3.47, "lower_mark_eV": -7.2, "upper_mark_eV": -0.5}, "F 2p": {"electrons_per_atom": 5.2, "centre_eV": -6.39, "lower_mark_eV": -9.5, "upper_mark_eV": -3.6}}, "shares_within_0.3_eV_of_the_valence_band_top_percent": {"C 2p": 51, "S 3p": 42, "O 2p": 4, "H 1s": 2, "the rest": 1}, "shares_within_0.3_eV_of_the_conduction_band_bottom_percent": {"C 2p": 65, "O 2p": 17, "S 3p": 11, "F 2p": 1, "H 1s": 1, "the rest": 4}, "shares_of_the_highest_filled_state_percent": {"C 2p": 54, "S 3p": 38, "O 2p": 5, "H 1s": 2, "the rest": 1}, "shares_of_the_lowest_empty_state_percent": {"C 2p": 66, "O 2p": 18, "S 3p": 10, "F 2p": 1, "the rest": 5}}, "structure": {"cell": {"a": 5.196, "b": 13.505, "c": 7.649, "beta": 96.72}, "sites": [["C", "2a", 0.1073, 0, 0.2013], ["C", "2a", 0.0865, 0.1123, 0.9427], ["C", "2a", 0.0833, 0.6403, 0.9365], ["C", "2a", 0.0707, 0.573, 0.7913], ["C", "2a", 0.2446, 0.728, 0.9671], ["C", "2a", 0.2445, 0.3683, 0.2391], ["C", "2a", 0.3071, 0.7623, 0.6485], ["C", "2a", 0.3356, 0.3596, 0.4158], ["C", "2a", 0.3929, 0.7687, 0.8284], ["C", "2a", 0.3597, 0.0875, 0.6634], ["C", "2a", 0.3821, 0.3229, 0.1171], ["C", "2a", 0.4426, 0.8075, 0.5241], ["H", "2a", 0.1512, 0.9384, 0.2893], ["H", "2a", 0.0696, 0.41, 0.1988], ["H", "2a", 0.1282, 0.7244, 0.6036], ["H", "2a", 0.1964, 0.5765, 0.6885], ["H", "2a", 0.2948, 0.0105, 0.656], ["H", "2a", 0.3164, 0.3288, 0.9777], ["H", "2a", 0.3787, 0.8017, 0.3844], ["H", "2a", 0.381, 0.1137, 0.5311], ["H", "2a", 0.4546, 0.5941, 0.2545], ["O", "2a", 0.256, 0.7715, 0.1104], ["S", "2a", 0.1167, 0.1664, 0.7415], ["S", "2a", 0.2653, 0.0103, 1.0168], ["F", "2a", 0.2031, 0.4052, 0.5341]], "relaxed_in": "r²SCAN+rVV10", "starting_structure": "a measured one from the Crystallography Open Database"}, "ground_state": {"method": "r²SCAN+rVV10", "program": "our DFT code", "energy_above_hull_meV_per_atom": 222, "magnetic_order": "none"}, "notes_on_the_results": {"notes": ["What a shell has below the lowest energy that is counted, as in the 2s bands of N, O and F, is left out, so its count can be short. That limit may run through a band here, so the marks and centres of H 1s may depend on it.", "The remaining notes are on the crystal's structure and ground state.", "Its volume ends 7% smaller than in the measured structure from which it began. The calculation leaves out thermal and zero-point expansion."]}, "run_times": {"this_property": ["Our DFT code, r²SCAN+rVV10 single point with density of states (50 atoms, 60 k-points, 352-point k-mesh for the density of states): 3.1 min on 16 vCPUs (AMD EPYC)."]}}